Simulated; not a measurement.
{"formula": "Ni3PdO", "space_group": "Pm-3m", "property": "plasma frequency and Fermi velocity", "method": {"name": "r²SCAN", "program": "The DFT code and BoltzTraP2 26.3.1", "known_error": "In our tests on 28 metals, its plasma frequencies missed the measured ones by 13% in the median and were mostly too high, most of all in the magnets Fe and FeSn, at 1.7 and 2.6 times the measured."}, "notes": ["BoltzTraP2 interpolated the bands from 330 irreducible k-points. The sums over the Fermi surface are at 300 K, without spin–orbit coupling. The plasma frequency is Drude's, unscreened. All electrons are taken to have one mean free path λ, which isn't calculated. Correlations that make electrons heavier are left out.", "These are the figures of the magnetic order that is given, and can change much with that order.", "The remaining notes are on the crystal's structure and ground state.", "r²SCAN can give a metal moments that are too large, or that the real one lacks, and can choose the wrong order."], "caution": "The crystal's structure or ground state is in some doubt; see the notes after the results.", "structure": {"cell": {"a": 3.813}, "sites": [["Ni", "3c", 0, 0.5, 0.5], ["Pd", "1a", 0, 0, 0], ["O", "1b", 0.5, 0.5, 0.5]], "relaxed_in": "r²SCAN", "starting_structure": "a calculated one from the Alexandria database"}, "values": {"plasma_frequency_eV": 2.65, "rms_fermi_velocity_1e5_m_per_s": 2.06, "resistivity_times_mean_free_path_1e-16_ohm_m2": 16.3, "spin_polarisation_of_current_percent": -46}, "ground_state": {"method": "r²SCAN", "program": "dft", "energy_above_hull_meV_per_atom": 259, "magnetic_order": "ferromagnetic", "kind_of_order_is_decided_in_this_method": false}, "notes_on_the_results": {"notes": ["The mean plasma frequency is 1.38 eV for the majority spin and 2.27 eV for the minority spin, which add in squares. In these sums the two spins have 0.08 and 0.62 states per eV and atom, with root-mean-square velocities of 3.19 and 1.87 × 10⁵ m/s. With one relaxation time, the current's spin polarisation is 46%, in favour of the minority spin.", "The remaining notes are on the crystal's structure and ground state.", "The magnetic order is undecided, since the lowest states are too close to rank with confidence."]}, "run_times": {"this_property": ["r²SCAN single point with band energies, 5 runs (5 atoms, 1,458 k-points, spin-polarised): from 13 s (bands at 60 k-points) to 31 s (bands at 320 k-points) on 4 vCPUs (AMD EPYC), summing to 1.9 min.", "BoltzTraP2, band interpolation and Boltzmann transport, 3 runs (5 atoms): from 6 s (10 bands, 60 irreducible k-points) to 11 s (12 bands, 330 irreducible k-points) on 4 vCPUs (AMD EPYC), summing to 24 s.", "Together these used 9.2 vCPU-minutes."]}}